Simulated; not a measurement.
{"formula": "CeRh3", "space_group": "Pm-3m", "property": "relaxed structure and ground state", "method": {"name": "HSEsol", "program": "dft", "in_general": "The crystal is relaxed with density functional theory in a plane-wave PAW code, using HSEsol, a hybrid of PBEsol with a quarter of exact exchange at short range, with spin. DFT starts from a learned potential's guess (PET-MAD or PET-OMat) where that lies near the starting structure, and from the starting structure too where the guess goes far. A few collinear magnetic orders are tried wherever a moment survives, and the relaxation keeps the starting symmetry unless such an order lowers it. All this is at 0 K, for perfectly ordered crystals, without zero-point energy, spin–orbit coupling, a Hubbard U or long-range dispersion forces. Here r²SCAN relaxes each crystal first and searches its magnetic orders. HSEsol then relaxes it again on a coarser k-mesh, and its energy is corrected to the usual mesh by the change that r²SCAN shows between the two. In HSE06, where we tested it, that leaves an error of about 2 meV per atom in an insulator, and up to 20 in a metal. Where both functionals give a crystal no moments and a gap of over 0.15 eV, and r²SCAN shows that the coarser mesh displaces its structure, that is corrected in the same way.", "caveats": ["Elemental Ce has several states of the f electrons in HSEsol, and we haven't checked that the lowest is found. So a formation energy is less sure than usual.", "HSEsol keeps HSE06's screening length, which HSE06's authors chose partly by its agreement with 13 solids' measured band gaps."]}, "notes": ["Ce's 4f electrons are in the valence. Functionals often place such levels poorly, and we haven't tested HSEsol on them.", "HSEsol began from r²SCAN's result, and ran on a coarser k-mesh. Its energy is corrected to the usual mesh by the change that r²SCAN shows between the two, which in a metal leaves it uncertain by 5 to 20 meV per atom.", "Elemental Ce has several states of the f electrons in HSEsol, and we haven't checked that the lowest is found. So a formation energy is less sure than usual."], "structure": {"cell": {"a": 3.972}, "sites": [["Ce", "1a", 0, 0, 0], ["Rh", "3c", 0, 0.5, 0.5]], "relaxed_in": "HSEsol", "starting_structure": "a measured one from the Crystallography Open Database", "before_relaxation": {"space_group": "Pm-3m", "cell": {"a": 4.023}, "sites": [["Ce", "1a", 0, 0, 0], ["Rh", "3c", 0, 0.5, 0.5]]}}, "values": {"volume_Å3_per_atom": 15.67, "density_g_per_cm3": 11.89, "formation_energy_eV_per_atom": -0.733, "band_gap_eV": 0.0, "magnetic_order": "none"}, "measured": ["Measured at an unlisted temperature: a = 4.023 Å (Harris et al., Journal of the Less-Common Metals 29, 299, 1972; COD 1524497). The relaxed volume is 3.8% smaller."], "notes_on_the_results": {"notes": ["Relaxed CeRh₃: space group Pm-3m, 4 atoms in the primitive cell, 15.67 Å³ per atom, 11.89 g/cm³", "Neighbours: Ce has 12 Rh at 2.81 Å [cuboctahedron]. Rh has 4 Ce at 2.81 Å and 8 Rh at 2.81 Å [cuboctahedron]. The shortest Ce–Ce distance is 3.97 Å.", "Formation energy: −0.733 eV per atom, from fcc Ce (space group Fm-3m, ferromagnetic in the lowest state that our search found in HSEsol) and fcc Rh (space group Fm-3m).", "Magnetism: no moments. No lower state with moments came from a search in r²SCAN, or from a start with high spins in HSEsol.", "r²SCAN had relaxed the crystal to 16.38 Å³ per atom.", "Band gap (HSEsol): none, so it is a metal."]}, "run_times": {"this_calculation": ["r²SCAN single point, 12 runs: from 8 s (4 atoms, 500 k-points, light settings) to 79 s (8 atoms, 216 k-points, spin-polarised, light settings) on 4 vCPUs (Intel Xeon), summing to 6.4 min.", "r²SCAN relaxation, 3 runs (4 atoms): from 54 s (3,456 k-points, 2 steps) to 70 s (9×9×9 k-mesh, spin-polarised, 4 steps) on 4 vCPUs (Intel Xeon), summing to 3.2 min.", "HSEsol single point, 3 runs (4 atoms, 500 k-points): from 31 s to 2.8 min (spin-polarised) on 16 vCPUs, summing to 4.7 min.", "PBEsol+U single point (4 atoms, 54 k-points, spin-polarised): 5 s on 4 vCPUs (Intel Xeon).", "HSEsol relaxation (4 atoms, 500 k-points, 6 steps): 2.6 min on 16 vCPUs (Intel Xeon).", "Together these used 2.6 vCPU-hours."]}}